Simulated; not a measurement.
{"formula": "Ni4IrPt5", "space_group": "P4/mmm", "property": "plasma frequency and Fermi velocity", "method": {"name": "r²SCAN", "program": "The DFT code and BoltzTraP2 26.3.1", "known_error": "In our tests on 28 metals, its plasma frequencies missed the measured ones by 13% in the median and were mostly too high, most of all in the magnets Fe and FeSn, at 1.7 and 2.6 times the measured."}, "notes": ["BoltzTraP2 interpolated the bands from 2400 irreducible k-points. The sums over the Fermi surface are at 300 K, without spin–orbit coupling. The plasma frequency is Drude's, unscreened. All electrons are taken to have one mean free path λ, which isn't calculated. Correlations that make electrons heavier are left out.", "These are the figures of the magnetic order that is given, and can change much with that order.", "The remaining notes are on the crystal's structure and ground state.", "r²SCAN can give a metal moments that are too large, or that the real one lacks, and can choose the wrong order."], "caution": "The crystal's structure or ground state is in some doubt; see the notes after the results.", "structure": {"cell": {"a": 2.717, "c": 18.206}, "sites": [["Ni", "2g", 0, 0, 0.2066], ["Ni", "2g", 0, 0, 0.4022], ["Ir", "1a", 0, 0, 0], ["Pt", "1d", 0.5, 0.5, 0.5], ["Pt", "2h", 0.5, 0.5, 0.1086], ["Pt", "2h", 0.5, 0.5, 0.3042]], "relaxed_in": "r²SCAN", "starting_structure": "a calculated one from the Alexandria database"}, "values": {"plasma_frequency_eV": 5.7, "rms_fermi_velocity_1e5_m_per_s": 3.85, "resistivity_times_mean_free_path_1e-16_ohm_m2": 6.78, "lowest_plasma_frequency_eV": 4.59, "highest_plasma_frequency_eV": 6.19, "resistivity_times_mean_free_path_along_best_axis_1e-16_ohm_m2": 5.79, "resistivity_times_mean_free_path_along_worst_axis_1e-16_ohm_m2": 10.3, "spin_polarisation_of_current_percent": -9}, "ground_state": {"method": "r²SCAN", "program": "dft", "energy_above_hull_meV_per_atom": 45, "magnetic_order": "ferromagnetic", "kind_of_order_is_decided_in_this_method": false}, "notes_on_the_results": {"notes": ["The plasma frequency is 6.19 eV in the ab plane and 4.59 along c, with a root mean square of 5.70.", "The resistivity times λ is 5.79 × 10⁻¹⁶ Ω m² in the ab plane and 10.3 along c, with a harmonic mean of 6.78.", "The mean plasma frequency is 3.84 eV for the majority spin and 4.22 eV for the minority spin, which add in squares. In these sums the two spins have 0.40 and 0.73 states per eV and atom, with root-mean-square velocities of 4.33 and 3.55 × 10⁵ m/s. With one relaxation time, the current's spin polarisation is 9%, in favour of the minority spin.", "The remaining notes are on the crystal's structure and ground state.", "The magnetic order is undecided, since the lowest states are too close to rank with confidence."]}, "run_times": {"this_property": ["r²SCAN single point with band energies, 18 runs (10 atoms, 676 k-points, spin-polarised): from 23 s (bands at 210 k-points) to 46 s (bands at 320 k-points) on 16 vCPUs (AMD EPYC), summing to 9.3 min.", "BoltzTraP2, band interpolation and Boltzmann transport, 5 runs (10 atoms): from 17 s (40 bands, 77 irreducible k-points) to 73 s (42 bands, 2,400 irreducible k-points) on 4 vCPUs (AMD EPYC), summing to 2.7 min.", "Together these used 2.7 vCPU-hours."]}}